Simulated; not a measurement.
{"formula": "NH4Zr2(PO4)3", "space_group": "R3c", "property": "spin–orbit splittings at the band edges", "method": {"name": "r²SCAN with spin–orbit coupling", "program": "dft", "known_error": "In our tests on 11 semiconductors with no atom heavier than tellurium, r²SCAN's split-off energies were typically 5% under the measured ones (in Carrier and Wei, arXiv:cond-mat/0403409), while its gaps are usually too narrow, and its spin splittings have had only one test against measurement (Sakano et al., arXiv:1205.3005)."}, "notes": ["The bands, and so the gap, were made self-consistent with spin–orbit coupling, with no atom moved.", "Coordinates of k are in the reciprocal axes of the conventional cell.", "The remaining notes are on the crystal's structure and ground state.", "The gap in r²SCAN is typically 20 to 30% too narrow, by our tests."], "values": {"r²SCAN_gap_without_the_coupling_eV": 5.11, "r²SCAN_gap_with_the_coupling_eV": 5.11, "valence_top_at": "Γ", "conduction_bottom_at": "near k = (0, 0, 0.75)", "valence_spin_splitting_meV": 0, "valence_spin_splitting_coefficient_α_eV_Å": "under 0.05", "conduction_spin_splitting_meV": 0}, "structure": {"cell": {"a": 8.699, "c": 24.549}, "sites": [["N", "6a", 0, 0, 0.001], ["H", "6a", 0, 0, 0.0425], ["H", "18b", 0.0662, 0.1266, 0.4862], ["Zr", "6a", 0, 0, 0.1561], ["Zr", "6a", 0, 0, 0.3536], ["P", "18b", 0.0026, 0.2863, 0.2542], ["O", "18b", 0.026, 0.2029, 0.9047], ["O", "18b", 0.057, 0.2147, 0.2055], ["O", "18b", 0.16, 0.4664, 0.2705], ["O", "18b", 0.1723, 0.4523, 0.9702]], "relaxed_in": "r²SCAN", "starting_structure": "a calculated one from the Materials Project"}, "ground_state": {"method": "r²SCAN", "program": "dft", "energy_above_hull_meV_per_atom": 0, "magnetic_order": "none"}, "notes_on_the_results": {"notes": ["Without the coupling, neither edge is a threefold level that lies clear of the other bands, so no split-off energy is given.", "Spins at the valence edge: the band's two branches lie within 1 meV of each other. Near Γ they have no splitting that is linear in k, or one with a coefficient under 0.05 eV Å.", "Spins at the conduction edge: the band's two branches lie within 1 meV of each other. The edge lies 0.192 Å⁻¹ from Γ, where time reversal makes them meet, and 46 meV lower than the band there. That is more than the splitting, so the edge has been moved by something else, and no linear coefficient describes it."]}, "run_times": {"this_property": ["r²SCAN+SOC single point with band energies (44 atoms, 25 k-points, with a search for the band edges over many further k-points): 2.2 min on 16 vCPUs (Intel Xeon)."]}}